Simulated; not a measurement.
{"formula": "SrAg2TeSe", "space_group": "P3m1", "property": "electronic permittivity and Born charges", "method": {"name": "HSE06 perturbation theory, with the ions held, on the structure from r²SCAN+rVV10", "program": "dft", "known_error": "In our tests of HSE06 on 19 crystals without moments, the electronic permittivity was typically 2% from the measured one, and at worst 35% too low."}, "notes": ["The indices and the reflectance, at normal incidence, hold well below the gap and above the vibrations, and the polarisability is by Clausius and Mossotti's relation. A single permittivity is a mean over directions, and the single index and the reflectance follow from the mean electronic permittivity. The principal indices are listed lowest first, and the birefringence is their spread.", "Tensors have x along a and y in the plane of a and b, and a Born tensor is that of the atom at its site's listed position, with a row for each direction of the field. An element's sites are numbered in the structure's order.", "The structure's stability wasn't tested in HSE06.", "The values leave out spin–orbit coupling.", "The remaining notes are on the crystal's structure and ground state.", "r²SCAN+rVV10 puts Cu's and Ag's filled d levels too high, so such a compound's gap is typically 0.6 to 1.1 eV too narrow, and can close.", "With spin–orbit coupling a gap in r²SCAN+rVV10 is usually too narrow, so it needn't be nearer the real one than the gap without."], "caution": "Some of these results are doubtful; see the notes after them.", "values": {"electronic_permittivity": 7.04, "refractive_index": 2.65, "principal_refractive_indices": [2.644, 2.644, 2.672], "birefringence": 0.029, "reflectance_below_the_gap": 0.205, "electronic_polarisability_Å3_per_formula_unit": 21.2, "electronic_permittivity_tensor": [[6.99, 0, 0], [0, 6.99, 0], [0, 0, 7.14]], "born_charges_e": [{"site": "Ag1", "mean": 1.21, "tensor": [[1.29, 0, 0], [0, 1.29, 0], [0, 0, 1.06]]}, {"site": "Ag2", "mean": 1.13, "tensor": [[1.15, 0, 0], [0, 1.15, 0], [0, 0, 1.1]]}, {"site": "Sr", "mean": 2.57, "tensor": [[2.44, 0, 0], [0, 2.44, 0], [0, 0, 2.84]]}, {"site": "Te", "mean": -2.29, "tensor": [[-2.25, 0, 0], [0, -2.25, 0], [0, 0, -2.36]]}, {"site": "Se", "mean": -2.63, "tensor": [[-2.62, 0, 0], [0, -2.62, 0], [0, 0, -2.63]]}]}, "structure": {"cell": {"a": 4.533, "c": 7.465}, "sites": [["Ag", "1a", 0, 0, 0], ["Ag", "1b", "1/3", "2/3", 0.2314], ["Sr", "1c", "2/3", "1/3", 0.6442], ["Te", "1a", 0, 0, 0.3792], ["Se", "1b", "1/3", "2/3", 0.8646]], "relaxed_in": "r²SCAN+rVV10", "starting_structure": "a calculated one from the Open Quantum Materials Database"}, "ground_state": {"method": "r²SCAN+rVV10", "program": "dft", "energy_above_hull_meV_per_atom": 82, "magnetic_order": "none"}, "notes_on_the_results": {"notes": ["Where the gap without exact exchange is narrow or closed, as it is here, HSE06's electronic permittivity can be far off."]}, "run_times": {"this_property": ["HSE06 single point (5 atoms, 75 k-points): 18 s on 16 vCPUs (Intel Xeon).", "HSE06 DFPT permittivity and Born charges with their ground state (5 atoms, 75 k-points, 600-point k-mesh for the field's response in a reduced basis, 1,568-point k-mesh for the sum of the electric susceptibility, 18-point k-mesh for the exact exchange in that response): 8.6 min on 32 vCPUs (Intel Xeon).", "Together these used 4.6 vCPU-hours."]}}